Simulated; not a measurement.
{"formula": "Na3LiZr2Se6", "space_group": "C2/m", "property": "orbital make-up of the electronic states", "method": {"name": "r²SCAN, with Löwdin's projections of the states", "program": "our DFT code", "known_error": "In our tests on 61 crystals, our DFT code and VASP agreed within 0.05 eV on a centre and 1 point on a share nine times in ten, but another choice of orbitals often changes a share by 10 to 60% of itself, and typically moves a centre by 0.1 eV, or by 0.3 for an early metal's d and 0.7 for a metal's p."}, "notes": ["Our DFT code projects the states on free atoms' orbitals, made orthogonal by Löwdin's method, and our own script averages over energy, so counts and shares are approximate.", "A shell's centre is the mean energy of the middle 80% of its filled states, over all its element's atoms, and its marks are the means around their 10% and 90% points. Its count includes its share of the bonds, so a formally empty shell has one too.", "Energies are from the valence-band top, and states are counted down to −17 eV. A shell may have gaps between its marks, so its centre is a mean and needn't be a level. Weight in a distant band can pull a mark far out, and the centre too.", "The shares of the highest filled and the lowest empty state are means over any states that are degenerate with them. Those within 0.3 eV can differ, since a flatter band nearby can outweigh that state.", "The rest of the states lies in shells that aren't named, such as most elements' outer s, or in no orbital, as between the atoms. Most metals' empty p shells aren't projected on, so their neighbours' counts and shares take in part of that weight.", "These states are calculated without spin–orbit coupling, which would split Se 4p.", "The remaining notes are on the crystal's structure and ground state.", "The gap in r²SCAN is typically 20 to 30% too narrow, by our tests."], "structure": {"cell": {"a": 6.844, "b": 11.856, "c": 7.225, "beta": 108.46}, "sites": [["Na", "2a", 0, 0, 0], ["Na", "4g", 0, 0.3378, 0], ["Li", "2d", 0, 0.5, 0.5], ["Zr", "4h", 0, 0.1676, 0.5], ["Se", "4i", 0.2274, 0, 0.7215], ["Se", "8j", 0.2476, 0.3267, 0.7218]], "relaxed_in": "r²SCAN", "starting_structure": "a calculated one, made by putting other elements into a structure from the Materials Project or the Crystallography Open Database and relaxing it with the learned potential PET-OMat"}, "values": {"filled_shells": {"Zr 4d": {"electrons_per_atom": 2.6, "centre_eV": null, "lower_mark_eV": null, "upper_mark_eV": -1.3}, "Se 4p": {"electrons_per_atom": 4.9, "centre_eV": -1.99, "lower_mark_eV": -3.4, "upper_mark_eV": -0.6}}, "shares_within_0.3_eV_of_the_valence_band_top_percent": {"Se 4p": 96, "Zr 4d": 2, "the rest": 2}, "shares_within_0.3_eV_of_the_conduction_band_bottom_percent": {"Zr 4d": 75, "Se 4p": 15, "the rest": 10}, "shares_of_the_highest_filled_state_percent": {"Se 4p": 98, "the rest": 1}, "shares_of_the_lowest_empty_state_percent": {"Zr 4d": 75, "Se 4p": 11, "the rest": 14}}, "ground_state": {"method": "r²SCAN", "program": "our DFT code", "energy_above_hull_meV_per_atom": 0, "magnetic_order": "none"}, "notes_on_the_results": {"notes": ["Part of Zr 4d lies far down, among the s bands, which pull its lower mark down to −8.6 eV, and can pull its centre too, which comes out at −2.83 eV, so neither is given as a value."]}, "run_times": {"this_property": ["Our DFT code, r²SCAN single point with density of states (12 atoms, 100 k-points, 800-point k-mesh for the density of states): 23 s on 16 vCPUs (AMD EPYC)."]}}